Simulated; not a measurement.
{"material": "CuAu(101) on MoB₂(10−14) (rhombohedral MoB₂ structure)", "family": "metal films on borides", "design": {"metal": "CuAu(101)", "substrate": "MoB2(10-14)"}, "interface": "CuAu(101) on MoB₂(10−14) (rhombohedral MoB₂ structure)", "metal_structure": "L1₀", "model": "A clean film on a clean face, at 0 K. It is strained to a common cell with at least six of its atoms to a layer, and never to a smaller one or a multiple of that, even where the two lattices match, so it usually meets the face at many different sites. The work of adhesion is the work to part them, or twice the metal's surface energy if that is less. The contact angle follows from it by the Young–Dupré equation.", "method": "r²SCAN+rVV10 with PAW at 450 eV, in the DFT code. The learned potential PET-MAD searched for the face's reconstruction and the film's placing, and DFT relaxed the lowest that it found, with the ceramic's lower half held and the film's outer layers rigid. There is no dipole correction. Each material's crystal and surface energy, and an insulator's band edges, were calculated once beforehand, and aren't among this design's timed runs.", "check_against_measurements": {"summary": "The work of adhesion was compared with published wetting, mostly read at second hand (Samsonov 1973, Passerone 2006 and 2007, and others). Nearly all is of liquid drops, whose works were divided by 0.78, the median ratio of the liquids' measured tensions to the calculated surface energies. On 18 pairs, changes were 1.21 J/m² off, against 1.36 for predicting none. All 18 were calculated to wet fully, though 13 were measured at over 90°, perhaps on oxidised faces. Each value is then twice the metal's surface energy, whatever the substrate. With one disputed pair, Cu on TiB₂, the method is no better than predicting no change. The height is unchecked. Those pairs are all on TiB₂, ZrB₂ and HfB₂, so the other borides are unchecked, as are films of Sb, Bi and compounds.", "properties": {"work of adhesion": {"bar": "missed, with an error in a change of 1.21 J/m² where at most 0.45 was allowed, and 55% of signs right where 80% were needed", "least_change_taken_as_resolved": "1.3 J/m²"}}}, "warnings": ["The film is perfectly ordered, and none of its elements is let gather at a face. Its contact angle is only formal."], "work_of_adhesion_J_per_m2": 2.72, "work_to_part_J_per_m2": 2.72, "work_to_part_before_sides_relax_J_per_m2": 3.4, "work_to_part_by_PET_MAD_J_per_m2": 2.07, "given_back_as_sides_relax_J_per_m2": {"film": 0.49, "ceramic": 0.19}, "contact_angle_degrees": 21, "metal_surface_energy_J_per_m2": 1.41, "ceramic_surface_energy_mean_of_both_faces_J_per_m2": 2.72, "first_layer_above_highest_ceramic_atom_angstrom": 1.81, "first_layer_to_nearest_ceramic_atom": {"Au–B": {"least_angstrom": 2.21, "mean_angstrom": 2.47, "film_atoms": 7, "film_atoms_near_the_least": 5, "near_means_within_angstrom": 0.35}, "Au–Mo": {"least_angstrom": 2.65, "mean_angstrom": 2.92, "film_atoms": 7, "film_atoms_near_the_least": 4, "near_means_within_angstrom": 0.35}, "Cu–B": {"least_angstrom": 2.1, "mean_angstrom": 2.2, "film_atoms": 7, "film_atoms_near_the_least": 7, "near_means_within_angstrom": 0.35}, "Cu–Mo": {"least_angstrom": 2.58, "mean_angstrom": 2.77, "film_atoms": 7, "film_atoms_near_the_least": 6, "near_means_within_angstrom": 0.35}}, "in_the_top_angstrom_of_a_cell_of_the_bare_face": "4 B and 2 Mo", "area_angstrom2": 93.5, "film_principal_strains": [0.0546, -0.0183], "angle_as_laid_between_film_shortest_in_plane_bond_and_face_shortest_repeat_degrees": 37.8, "k_mesh": [3, 3, 1], "crystals": ["MoB₂ is indexed in R-3m, with a = 3.010 Å, c = 20.848 Å, as DFT relaxed it. It started from the Materials Project's entry mp-2331, which PET-MAD relaxed first.", "CuAu is indexed in P4/mmm, with a = 2.845 Å, c = 3.533 Å, as DFT relaxed it. It started from the Crystallography Open Database's entry 9004223, which PET-MAD relaxed first."], "structure_relaxed_by_PET_MAD": {"cell_angstrom": [[-9.419, 2.806, 0.0], [-5.071, -8.419, 0.0], [0.0, 0.0, 27.583]], "elements": ["B", "B", "B", "B", "Mo", "Mo", "Mo", "Mo", "B", "B", "B", "B", "B", "B", "B", "B", "Mo", "Mo", "Mo", "Mo", "B", "B", "B", "B", "B", "B", "B", "B", "Mo", "Mo", "Mo", "Mo", "B", "B", "B", "B", "B", "B", "B", "B", "Mo", "Mo", "Mo", "Mo", "B", "B", "B", "B", "B", "B", "B", "B", "Mo", "Mo", "Mo", "Mo", "B", "B", "B", "B", "B", "B", "B", "B", "Mo", "Mo", "Mo", "Mo", "B", "B", "B", "B", "B", "B", "B", "B", "Mo", "Mo", "Mo", "Mo", "B", "B", "B", "B", "B", "B", "B", "B", "Mo", "Mo", "Mo", "Mo", "B", "B", "B", "B", "Cu", "Cu", "Cu", "Cu", "Cu", "Cu", "Cu", "Au", "Au", "Au", "Au", "Au", "Au", "Au", "Cu", "Cu", "Cu", "Cu", "Cu", "Cu", "Cu", "Au", "Au", "Au", "Au", "Au", "Au", "Au", "Cu", "Cu", "Cu", "Cu", "Cu", "Cu", "Cu", "Au", "Au", "Au", "Au", "Au", "Au", "Au", "Cu", "Cu", "Cu", "Cu", "Cu", "Cu", "Cu", "Au", "Au", "Au", "Au", "Au", "Au", "Au"], "positions_angstrom": [[-7.903, -6.287, 5.642], [-1.745, -0.674, 5.642], [-8.99, -3.481, 5.642], [-10.077, -0.674, 5.642], [-6.874, -4.276, 5.605], [-5.787, -7.082, 5.605], [-7.961, -1.469, 5.605], [-9.048, 1.337, 5.605], [-6.899, 0.556, 5.5], [-5.812, -2.251, 5.5], [-13.057, -5.057, 5.5], [-4.725, -5.057, 5.5], [-12.026, -6.271, 6.03], [-5.867, -0.658, 6.03], [-13.113, -3.465, 6.03], [-4.78, -3.465, 6.03], [-4.857, 1.346, 6.47], [-3.77, -1.46, 6.47], [-11.016, -4.266, 6.47], [-2.683, -4.266, 6.47], [-8.827, -5.031, 6.341], [-2.668, 0.582, 6.341], [-9.914, -2.225, 6.341], [-1.581, -2.225, 6.341], [-7.509, -4.522, 7.714], [-6.422, -7.328, 7.714], [-8.596, -1.716, 7.714], [-9.683, 1.091, 7.714], [-7.469, 0.335, 7.805], [-6.382, -2.472, 7.805], [-13.627, -5.278, 7.805], [-5.295, -5.278, 7.805], [-11.429, -6.041, 7.842], [-5.271, -0.428, 7.842], [-12.516, -3.234, 7.842], [-4.184, -3.234, 7.842], [-5.455, 1.115, 8.647], [-4.368, -1.692, 8.647], [-11.613, -4.498, 8.647], [-3.281, -4.498, 8.647], [-9.373, -5.244, 8.709], [-3.214, 0.369, 8.709], [-10.46, -2.438, 8.709], [-2.128, -2.438, 8.709], [-7.143, -5.994, 8.776], [-0.985, -0.382, 8.776], [-8.23, -3.188, 8.776], [-9.317, -0.382, 8.776], [-8.047, 0.114, 10.053], [-6.96, -2.697, 10.054], [-14.202, -5.503, 10.052], [-5.873, -5.504, 10.054], [-11.98, -6.244, 10.134], [-5.82, -0.638, 10.131], [-13.058, -3.446, 10.138], [-4.731, -3.451, 10.129], [-9.742, -7.0, 10.198], [-3.58, -1.389, 10.198], [-10.819, -4.19, 10.199], [-11.907, -1.391, 10.201], [-9.951, -5.471, 11.006], [-3.793, 0.148, 11.0], [-11.028, -2.66, 11.013], [-2.698, -2.667, 11.001], [-7.72, -6.225, 11.062], [-1.553, -0.606, 11.052], [-8.8, -3.411, 11.071], [-9.884, -0.605, 11.061], [-8.775, 1.446, 11.113], [-7.695, -1.362, 11.115], [-5.511, -6.976, 11.111], [-6.605, -4.174, 11.109], [-7.51, 1.952, 12.423], [-6.421, -0.862, 12.398], [-4.221, -6.495, 12.416], [-5.334, -3.682, 12.397], [-5.32, 1.171, 12.426], [-4.225, -1.633, 12.401], [-11.441, -4.44, 12.424], [-3.127, -4.432, 12.429], [-9.251, -5.215, 12.635], [-3.12, 0.386, 12.644], [-10.355, -2.396, 12.66], [-2.014, -2.414, 12.629], [-8.339, -6.504, 13.393], [-2.226, -0.883, 13.352], [-9.432, -3.656, 13.393], [-10.534, -0.858, 13.467], [-7.22, -4.455, 13.256], [-6.11, -7.264, 13.267], [-8.308, -1.616, 13.289], [-9.413, 1.215, 13.277], [-7.243, 0.432, 13.289], [-6.152, -2.352, 13.314], [-13.339, -5.157, 13.394], [-5.045, -5.203, 13.279], [-14.163, -0.565, 14.542], [-9.377, -0.308, 15.385], [-18.681, -5.579, 14.644], [-14.308, -2.92, 15.339], [-9.521, -2.932, 15.408], [-14.204, -5.556, 15.368], [-19.082, -2.633, 14.738], [-16.455, -1.228, 15.862], [-11.862, -1.397, 15.37], [-15.72, 1.365, 15.484], [-16.824, -3.963, 15.621], [-11.929, -4.279, 15.336], [-16.493, -6.876, 15.543], [-11.672, -7.145, 15.298], [-16.01, 0.149, 17.844], [-11.279, -0.03, 17.652], [-21.064, -5.608, 17.676], [-16.189, -2.824, 17.827], [-11.393, -2.814, 17.6], [-16.295, -5.54, 17.734], [-11.559, -5.649, 17.617], [-13.696, -1.38, 17.562], [-8.922, -1.452, 17.628], [-13.568, 1.412, 17.475], [-13.797, -4.2, 17.626], [-18.571, -1.473, 17.636], [-13.921, -7.045, 17.535], [-18.709, -4.243, 17.581], [-13.072, -0.006, 19.867], [-8.311, -0.006, 19.867], [-18.04, -5.618, 19.867], [-13.176, -2.812, 19.867], [-17.834, -0.006, 19.867], [-13.279, -5.618, 19.867], [-17.937, -2.812, 19.867], [-15.505, -1.409, 19.867], [-10.743, -1.409, 19.867], [-15.401, 1.398, 19.867], [-15.608, -4.215, 19.867], [-10.846, -4.215, 19.867], [-15.711, -7.022, 19.867], [-20.369, -4.215, 19.867], [-14.946, -0.006, 22.083], [-10.184, -0.006, 22.083], [-19.914, -5.618, 22.083], [-15.049, -2.812, 22.083], [-10.287, -2.812, 22.083], [-15.152, -5.618, 22.083], [-19.81, -2.812, 22.083], [-12.616, -1.409, 22.083], [-17.275, 1.398, 22.083], [-12.513, 1.398, 22.083], [-12.72, -4.215, 22.083], [-17.378, -1.409, 22.083], [-12.823, -7.022, 22.083], [-17.481, -4.215, 22.083]]}, "structure_relaxed_by_DFT": {"cell_angstrom": [[-9.419, 2.806, 0.0], [-5.071, -8.419, 0.0], [0.0, 0.0, 27.583]], "elements": ["B", "B", "B", "B", "Mo", "Mo", "Mo", "Mo", "B", "B", "B", "B", "B", "B", "B", "B", "Mo", "Mo", "Mo", "Mo", "B", "B", "B", "B", "B", "B", "B", "B", "Mo", "Mo", "Mo", "Mo", "B", "B", "B", "B", "B", "B", "B", "B", "Mo", "Mo", "Mo", "Mo", "B", "B", "B", "B", "B", "B", "B", "B", "Mo", "Mo", "Mo", "Mo", "B", "B", "B", "B", "B", "B", "B", "B", "Mo", "Mo", "Mo", "Mo", "B", "B", "B", "B", "B", "B", "B", "B", "Mo", "Mo", "Mo", "Mo", "B", "B", "B", "B", "B", "B", "B", "B", "Mo", "Mo", "Mo", "Mo", "B", "B", "B", "B", "Cu", "Cu", "Cu", "Cu", "Cu", "Cu", "Cu", "Au", "Au", "Au", "Au", "Au", "Au", "Au", "Cu", "Cu", "Cu", "Cu", "Cu", "Cu", "Cu", "Au", "Au", "Au", "Au", "Au", "Au", "Au", "Cu", "Cu", "Cu", "Cu", "Cu", "Cu", "Cu", "Au", "Au", "Au", "Au", "Au", "Au", "Au", "Cu", "Cu", "Cu", "Cu", "Cu", "Cu", "Cu", "Au", "Au", "Au", "Au", "Au", "Au", "Au"], "positions_angstrom": [[-7.903, -6.287, 5.642], [-1.745, -0.674, 5.642], [-8.99, -3.481, 5.642], [-10.077, -0.674, 5.642], [-6.874, -4.276, 5.605], [-5.787, -7.082, 5.605], [-7.961, -1.469, 5.605], [-9.048, 1.337, 5.605], [-6.899, 0.556, 5.5], [-5.812, -2.251, 5.5], [-13.057, -5.057, 5.5], [-4.725, -5.057, 5.5], [-12.026, -6.271, 6.03], [-5.867, -0.658, 6.03], [-13.113, -3.465, 6.03], [-4.78, -3.465, 6.03], [-4.857, 1.346, 6.47], [-3.77, -1.46, 6.47], [-11.016, -4.266, 6.47], [-2.683, -4.266, 6.47], [-8.827, -5.031, 6.341], [-2.668, 0.582, 6.341], [-9.914, -2.225, 6.341], [-1.581, -2.225, 6.341], [-7.509, -4.522, 7.714], [-6.422, -7.328, 7.714], [-8.596, -1.716, 7.714], [-9.683, 1.091, 7.714], [-7.469, 0.335, 7.805], [-6.382, -2.472, 7.805], [-13.627, -5.278, 7.805], [-5.295, -5.278, 7.805], [-11.429, -6.041, 7.842], [-5.271, -0.428, 7.842], [-12.516, -3.234, 7.842], [-4.184, -3.234, 7.842], [-5.455, 1.115, 8.647], [-4.368, -1.692, 8.647], [-11.613, -4.498, 8.647], [-3.281, -4.498, 8.647], [-9.373, -5.244, 8.709], [-3.214, 0.369, 8.709], [-10.46, -2.438, 8.709], [-2.128, -2.438, 8.709], [-7.143, -5.994, 8.776], [-0.985, -0.382, 8.776], [-8.23, -3.188, 8.776], [-9.317, -0.382, 8.776], [-8.076, 0.104, 10.036], [-6.988, -2.706, 10.037], [-14.23, -5.511, 10.036], [-5.897, -5.515, 10.041], [-11.984, -6.248, 10.122], [-5.827, -0.641, 10.122], [-13.063, -3.445, 10.128], [-4.74, -3.453, 10.12], [-9.761, -7.007, 10.188], [-3.602, -1.395, 10.182], [-10.839, -4.198, 10.184], [-11.928, -1.397, 10.184], [-9.956, -5.471, 10.983], [-3.795, 0.149, 10.975], [-11.032, -2.663, 10.983], [-2.706, -2.667, 10.974], [-7.733, -6.233, 11.041], [-1.577, -0.611, 11.012], [-8.82, -3.414, 11.043], [-9.904, -0.611, 11.028], [-8.784, 1.443, 11.089], [-7.701, -1.367, 11.093], [-5.514, -6.979, 11.096], [-6.613, -4.175, 11.094], [-7.524, 1.949, 12.391], [-6.437, -0.867, 12.372], [-4.233, -6.501, 12.401], [-5.348, -3.684, 12.38], [-5.316, 1.174, 12.391], [-4.217, -1.627, 12.375], [-11.437, -4.431, 12.403], [-3.112, -4.43, 12.4], [-9.249, -5.215, 12.614], [-3.126, 0.387, 12.628], [-10.352, -2.392, 12.628], [-2.009, -2.407, 12.595], [-8.331, -6.501, 13.382], [-2.208, -0.875, 13.319], [-9.427, -3.651, 13.364], [-10.538, -0.853, 13.432], [-7.226, -4.44, 13.245], [-6.11, -7.267, 13.25], [-8.316, -1.608, 13.262], [-9.408, 1.215, 13.255], [-7.258, 0.425, 13.25], [-6.171, -2.358, 13.263], [-13.371, -5.172, 13.339], [-5.06, -5.204, 13.25], [-14.122, -0.539, 14.512], [-9.369, -0.3, 15.342], [-18.736, -5.576, 14.683], [-14.321, -2.9, 15.295], [-9.463, -2.961, 15.351], [-14.156, -5.537, 15.331], [-19.131, -2.669, 14.711], [-16.375, -1.251, 15.85], [-11.82, -1.381, 15.309], [-15.736, 1.35, 15.413], [-16.875, -3.933, 15.567], [-11.918, -4.244, 15.268], [-16.451, -6.827, 15.489], [-11.762, -7.15, 15.266], [-16.046, 0.184, 17.778], [-11.306, -0.024, 17.577], [-21.136, -5.607, 17.617], [-16.271, -2.848, 17.784], [-11.426, -2.817, 17.526], [-16.356, -5.514, 17.674], [-11.631, -5.641, 17.564], [-13.709, -1.362, 17.472], [-8.958, -1.482, 17.541], [-13.586, 1.417, 17.36], [-13.819, -4.177, 17.552], [-18.599, -1.494, 17.534], [-13.982, -7.051, 17.439], [-18.793, -4.25, 17.46], [-13.043, -0.006, 19.753], [-8.282, -0.006, 19.753], [-18.011, -5.619, 19.753], [-13.146, -2.813, 19.753], [-17.805, -0.006, 19.753], [-13.25, -5.619, 19.753], [-17.908, -2.813, 19.753], [-15.476, -1.409, 19.753], [-10.714, -1.409, 19.753], [-15.372, 1.397, 19.753], [-15.579, -4.216, 19.753], [-10.818, -4.216, 19.753], [-15.682, -7.022, 19.753], [-20.34, -4.216, 19.753], [-14.916, -0.006, 21.969], [-10.155, -0.006, 21.969], [-19.884, -5.619, 21.969], [-15.02, -2.813, 21.969], [-10.258, -2.813, 21.969], [-15.123, -5.619, 21.969], [-19.781, -2.813, 21.969], [-12.588, -1.409, 21.969], [-17.246, 1.397, 21.969], [-12.484, 1.397, 21.969], [-12.691, -4.216, 21.969], [-17.349, -1.409, 21.969], [-12.794, -7.022, 21.969], [-17.452, -4.216, 21.969]]}, "run_times": ["search of a film's placings with PET-MAD (152 atoms): 121 s on 16 vCPUs (AMD EPYC).", "r²SCAN+rVV10 relaxation of a slab, 5 runs (56 to 152 atoms): 61 to 863 s each on 16 vCPUs (AMD EPYC, Intel Xeon)."]}